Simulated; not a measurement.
{"formula": "CaPt2GaSn", "space_group": "P4/nmm", "property": "optical response and colour of a metal", "method": {"name": "r²SCAN", "program": "dft", "known_error": "In our tests on 21 metals, its reflectance near 633 nm missed the measured one by 4 percentage points in the median, but by 19 to 28 in copper, TiN and AuAl₂, and in an earlier test by 38 in VN."}, "notes": ["The spectrum is that of independent particles, without local fields or spin–orbit coupling. The free electrons' damping isn't calculated, but taken as 0.1 eV. The transitions between bands are smeared by 0.1 eV, and their lifetimes, which would smooth peaks and dips, are left out.", "A reflectance is a flat surface's at normal incidence, and the colour is that of its mirror reflection in daylight. They and ε are means over polarisations. The film is free-standing and has that mean ε, and the sunlight is AM1.5G. The sphere is far smaller than the wavelength, and a value for a range is a mean over photon energy.", "The lowest plasmon is taken as the first energy at which ε₁ rises through zero with an ε₂ under 2, or under 5 if that zero is sharp. The strongest peak of energy loss can lie far higher. Over 8 eV ε₁ often grazes zero, so the plasmon can be many eV wide, and another zero could have counted. Its energy hasn't been tested against measurement."], "values": {"unscreened_plasma_energy_of_free_electrons_eV": 4.66, "least_unscreened_plasma_energy_over_polarisations_eV": 2.93, "polarisation_of_plasmon_and_onset": "across c", "lowest_plasmon_eV": 14.04, "interband_onset_eV": null, "reflectance_percent": {"450 nm": 47, "550 nm": 60, "633 nm": 69, "650 nm": 71}, "permittivity_at_633_nm": {"ε1": -11, "ε2": 9.7}, "interband_ε2": {"0.5 eV": 98, "0.75 eV": 42, "1 eV": 36, "1.25 eV": 27, "1.5 eV": 22, "2 eV": 9.0, "3 eV": 6.4, "5 eV": 6.2}, "plasmonic_quality_−ε1/ε2_at_633_nm": 1.1, "colour_CIELAB": {"L*": 82, "a*": 2, "b*": 13, "C*": 13}, "sunlight_absorbed_by_an_opaque_piece_percent": 34, "daylight_through_a_10_nm_film_percent": 42, "width_of_hyperbolic_range_eV": 0.0, "absorption_of_a_small_sphere_in_water_um2_per_um3": {"400 to 700 nm": 30, "700 to 1350 nm": 4.7}, "mean_interband_ε2_from_800_to_2500_nm": 39}, "structure": {"origin_choice": 2, "cell": {"a": 4.313, "c": 11.004}, "sites": [["Ca", "2c", 0.25, 0.25, 0.2668], ["Pt", "2a", 0.75, 0.25, 0], ["Pt", "2c", 0.25, 0.25, 0.6213], ["Ga", "2b", 0.75, 0.25, 0.5], ["Sn", "2c", 0.25, 0.25, 0.8593]], "relaxed_in": "r²SCAN", "starting_structure": "a calculated one from the Open Quantum Materials Database"}, "ground_state": {"method": "r²SCAN", "program": "dft", "energy_above_hull_meV_per_atom": 56, "magnetic_order": "none"}, "notes_on_the_results": {"notes": ["The free electrons' plasma energy is 4.66 eV (5.3 across c and 2.9 along c). The plasmon is given for light polarised across c, where the crystal conducts best. That polarisation's ε₁ first rises through zero at 3.96 eV, but with an ε₂ of 6.5 that is too damped to count as a plasmon. The lowest zero that is sharp, or has little loss, is the plasmon at 14.04 eV.", "For light polarised across c, the ε₂ of the transitions between bands is already over 1 at 0.3 eV, the lowest energy that is looked at, so no onset is given. A clear window, in which it stays under 1 just above the plasmon, is looked for only where the plasmon lies under 5 eV.", "At 633 nm, by axis, ε is −8.4 + 9.6i across c and −16 + 10i along c. Depending on the polarisation, it reflects 65% across c and 78% along c, a contrast of 14 points by the unrounded values.", "Between 0.5 and 5 eV, a small sphere of it in water absorbs with its most prominent peak at 2.83 eV, where its cross-section for each volume is 45 μm² per μm³ and ε is −2.2 + 4.0i. By 5 eV that cross-section has risen further, to 70. The sphere's plasmon needs ε₁ near −3.5 and a small ε₂.", "From 6.26 eV to 7.19 eV, ε₁ is negative for one polarisation and positive for another, and that is the widest of several such stretches. But to count as hyperbolic it has to be larger in size than ε₂ in both, and no such range is 0.05 eV wide. Within that stretch it comes nearest at 6.56 eV, where ε is 0.48 + 4.6i across c and −0.64 + 3.6i along c."]}, "run_times": {"this_property": ["r²SCAN single point with independent-particle optics (10 atoms, 294 k-points, 147-point k-mesh for the optics, 167 bands, k·p interpolation between the k-points): 1.7 min on 4 vCPUs (AMD EPYC)."]}}